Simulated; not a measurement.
{"formula": "YScPtAu", "space_group": "P4mm", "property": "Bader charges", "method": {"name": "r²SCAN, with Bader's analysis of the density", "program": "our DFT code", "known_error": "In our tests on over 100 crystals, our DFT code's and VASP's mean charges of an element differed by 0.01 e in the median, and by about 0.3 e at most, in perchlorates, where our DFT code's match a calculation with all the electrons."}, "notes": ["A Bader charge is not an oxidation state: in a salt it's usually smaller, and in an alloy it also counts how the atoms share the space.", "Our own script averages the atoms' charges, and gives any maximum of the density on a bond between two like atoms of a non-metal or metalloid to those atoms.", "Electrons between the atoms, as in an electride, count as an atom's unless the density has a maximum there.", "The values leave out spin–orbit coupling."], "structure": {"cell": {"a": 3.414, "c": 6.956}, "sites": [["Y", "1a", 0, 0, 0], ["Sc", "1a", 0, 0, 0.4798], ["Pt", "1b", 0.5, 0.5, 0.2651], ["Au", "1b", 0.5, 0.5, 0.715]], "relaxed_in": "r²SCAN", "starting_structure": "a calculated one from the Alexandria database"}, "values": {"mean_charges_e": {"Y": 1.73, "Sc": 1.67, "Pt": -1.84, "Au": -1.56}, "mean_basin_volumes_Å3": {"Y": 15.0, "Sc": 10.6, "Pt": 27.5, "Au": 28.0}}, "ground_state": {"method": "r²SCAN", "program": "our DFT code", "energy_above_hull_meV_per_atom": 60, "magnetic_order": "none"}, "run_times": {"this_property": ["Our DFT code, r²SCAN single point with Bader charges (4 atoms, 2,700 k-points): 18 s on 4 vCPUs (AMD EPYC)."]}}